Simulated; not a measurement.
{"formula": "IrGe4", "space_group": "P3_121", "property": "vacancy", "of": {"defect": "Ir vacancy", "charge": 0}, "method": {"name": "r²SCAN supercell, relaxed in a fixed cell", "program": "dft", "known_error": "In 25 pure metals the vacancy's energy was 0.3 eV from the measured one on average and up to 1.1 eV off; no alloy or metallic compound was checked, and of magnetic compounds only two oxides, whose O vacancies were 0.3 and 0.9 eV too high."}, "notes": ["It is in a supercell of 60 atoms that repeats every 10.0 Å.", "In the compound the chemical potential of Ir is at most its element's, and wherever it is lower, the vacancy costs less by as much.", "The values leave out spin–orbit coupling."], "structure": {"cell": {"a": 6.233, "c": 7.805}, "sites": [["Ir", "3a", 0.3172, 0, "1/3"], ["Ge", "3b", 0.0742, 0, "5/6"], ["Ge", "3b", 0.6156, 0, "5/6"], ["Ge", "6c", 0.2194, 0.4811, 0.9501]], "relaxed_in": "r²SCAN", "starting_structure": "a calculated one from the Materials Project"}, "values": {"formation_energy_with_its_atom_put_in_its_element_eV": 3.78, "the_same_with_no_atom_moved_eV": 4.05, "element_as": "fcc Ir (space group Fm-3m)", "change_of_net_moment_muB": 0.0}, "ground_state": {"method": "r²SCAN", "program": "dft", "energy_above_hull_meV_per_atom": 38, "magnetic_order": "none"}, "notes_on_the_results": {"notes": ["Relaxing moves the nearest atoms: 8 Ge by between 0.19 Å inwards and 0.03 Å outwards.", "A learned potential (PET-OMat) gave DFT its first guess, and found no other low minimum by pushing the atoms around this vacancy."]}, "run_times": {"this_property": ["The learned potential PET-OMat, relaxations of a supercell with a vacancy (59 atoms, 1 defect position): 48 s on 16 vCPUs (AMD EPYC).", "r²SCAN relaxation in a fixed cell, 2 runs (18 k-points): 69 s (60 atoms, 4 steps) and 82 s (59 atoms, 5 steps) on 16 vCPUs (AMD EPYC).", "r²SCAN single point, 5 runs: from 61 s (59 atoms, 18 k-points) to 3.5 min (59 atoms, 144 k-points) on 16 vCPUs (AMD EPYC), summing to 9.9 min.", "r²SCAN single point (15 atoms, 72 k-points): 29 s on 4 vCPUs (AMD EPYC).", "Together these used 3.6 vCPU-hours.", "Its runs, timed or not, include those on the perfect crystal, but not any shared ones behind its element's energy."]}}